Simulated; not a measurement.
{"material": "amorphous Sb₃₃Te₅₂Se₁₅", "family": "selector and phase-change alloys", "design": {"base": "Te", "second": "Sb", "second_percent": 33, "third": "Se", "third_percent": 15, "fourth": null, "fourth_percent": 0}, "nominal_atomic_percent": {"Sb": 33.0, "Se": 15.0, "Te": 52.0}, "method": "One cell of this glass, which learned potentials quenched from the melt and DFT then relaxed. One cell's values scatter about the glass's. The melts were cooled under a load, which was chosen to bring six trial glasses near their measured densities. So fast a quench leaves more disorder than a real glass has, and the composition may really crystallise or unmix. VASP then calculated the cells in r²SCAN+rVV10 at one k-point, without spin. A cell counts as relaxed if no force is over 0.15 eV/Å. A learned potential proposes how the ions follow a strain or a field, and directions in which it slides are pinned. That can leave one cell's modulus a fifth too high. The moduli are Voigt's averages, an upper bound. Neighbours are counted within 0.4 Å of the sum of their covalent radii but not across four-membered rings, and their means are over the atoms. The mean bond length averages each kind of bond's median. The formation energy is from the elements' crystals and molecules, whose runs had their own cutoff and k-meshes, with no correction. The electrons' responses are plain r²SCAN's. The spectrum is of independent electrons on a finer mesh, with the empty bands raised by HSE06's shift. Tauc's line is fitted where α is 100,000 to 400,000 per cm. The index is at 1550 nm, from that spectrum alone. The index leaves out the defects' absorption, below the Tauc gap or under 0.25 eV in r²SCAN. A nearly gapless cell's index can be a fifth from the others'.", "check_against_measurements": {"summary": "Against measurements on chalcogenide films and glasses, this method's mean error, and its root-mean-square error in a change, were: density 3% low and 4% (32 cases, and 1 with no value); Young's modulus 14% low and 20% (32 cases); index 7% high and 11% (18 cases); dielectric constant κ 4% high and 24% (8 cases, and 2 with no value); Tauc gap 22% low and 29% (27 cases). Over amorphous materials of all sorts, they were 1% high and 2% for 50 bond lengths, and 1% high and 13% for 53 coordination numbers. Between like materials the Tauc gap did no better than predicting no change. There were too few cases to judge dielectric constant κ. No formation energy or thermal conductivity was compared.", "properties": {"density": {"bar": "met", "least_change_taken_as_resolved": "10%"}, "Young's modulus": {"bar": "missed, with an error in a change of 20%, against a bar of 13% and 44% for predicting no change", "least_change_taken_as_resolved": "22%"}, "refractive index": {"bar": "missed, with an error in a change of 11%, against a bar of 3.5% and 22% for predicting no change", "least_change_taken_as_resolved": "13%"}, "mean bond length": {"bar": "missed, with an error in a change of 2.7% among films, against a bar of 2% and 22% for predicting no change", "least_change_taken_as_resolved": "4%"}, "mean coordination number": {"bar": "missed, with an error in a change of 13% (15% among films), against a bar of 10% and 69% for predicting no change", "least_change_taken_as_resolved": "17%"}}, "failed": {"Tauc gap, between like materials": "an error in a change of 29%, against a bar of 9% and 24% for predicting no change"}}, "atoms_in_the_cell": {"Sb": 32, "Se": 15, "Te": 51}, "density_g_per_cm3": 5.718, "youngs_modulus_gpa": 20.234, "mean_coordination": 2.531, "mean_bond_length_angstrom": 2.822, "formation_energy_ev_per_atom": -0.023, "static_dielectric_constant": 41.729, "refractive_index": 4.765, "tauc_gap_ev": 0.718, "bulk_modulus_gpa": 15.811, "shear_modulus_gpa": 7.863, "electronic_dielectric_constant": 18.146, "hse06_gap_between_levels_at_gamma_ev": 1.022, "failures": [], "structure_from_the_learned_potential": {"cubic_cell_side_angstrom": 14.783, "positions_angstrom": {"Sb": [[5.875, 4.034, 10.114], [3.067, 8.101, 10.537], [0.608, 4.319, 3.73], [13.543, 13.751, 11.937], [13.075, 9.699, 12.015], [12.417, 4.598, 8.126], [7.74, 9.502, 2.859], [13.082, 7.381, 4.513], [2.584, 7.8, 6.724], [7.415, 4.357, 13.76], [3.171, 11.657, 7.66], [8.939, 0.472, 9.239], [1.053, 8.017, 13.872], [4.075, 0.356, 8.106], [8.79, 8.09, 9.334], [3.069, 4.672, 13.291], [4.92, 0.946, 12.787], [5.461, 4.23, 5.815], [11.774, 10.699, 6.675], [11.987, 10.393, 1.216], [13.636, 1.263, 2.167], [1.04, 13.794, 4.538], [10.858, 14.084, 0.403], [11.024, 12.205, 9.418], [3.543, 12.401, 0.001], [5.47, 1.315, 3.011], [8.702, 8.373, 13.478], [8.029, 12.239, 12.71], [1.684, 4.459, 8.748], [4.737, 12.007, 3.953], [11.198, 2.364, 11.885], [8.811, 1.187, 5.448]], "Se": [[1.64, 14.088, 7.967], [10.033, 14.188, 7.15], [13.887, 9.498, 5.779], [8.612, 6.567, 11.514], [5.207, 13.126, 6.907], [4.374, 7.056, 3.172], [12.8, 0.809, 14.249], [3.148, 6.865, 0.077], [1.407, 9.025, 8.694], [10.943, 14.012, 11.369], [3.815, 6.002, 8.218], [2.119, 9.839, 12.326], [13.555, 11.694, 13.619], [3.482, 13.659, 2.31], [8.832, 0.448, 14.133]], "Te": [[9.481, 3.138, 0.577], [10.904, 0.673, 2.891], [5.241, 6.03, 12.087], [1.006, 5.846, 11.318], [9.893, 5.775, 1.688], [5.147, 3.123, 0.154], [3.503, 2.618, 10.693], [5.073, 10.066, 1.897], [5.589, 9.53, 9.798], [11.446, 4.977, 13.037], [10.13, 3.421, 9.468], [14.544, 13.332, 2.087], [1.446, 3.011, 1.298], [13.979, 2.133, 8.481], [6.256, 6.971, 5.004], [12.117, 8.171, 14.292], [0.194, 5.772, 6.713], [10.295, 10.196, 11.375], [1.793, 14.196, 11.09], [7.448, 14.176, 3.61], [5.048, 9.449, 7.005], [13.965, 2.249, 11.24], [6.328, 9.91, 12.852], [0.7, 7.527, 2.997], [7.456, 2.191, 11.681], [7.333, 6.828, 0.803], [11.425, 3.613, 5.504], [6.142, 13.589, 14.557], [8.011, 11.327, 5.073], [13.467, 13.545, 6.106], [3.649, 4.568, 3.656], [4.52, 13.437, 10.654], [7.46, 12.736, 9.915], [10.942, 8.691, 3.196], [0.691, 9.804, 1.384], [9.136, 11.107, 0.927], [9.333, 9.228, 6.393], [2.152, 0.024, 13.85], [6.965, 1.699, 7.593], [9.531, 5.692, 5.305], [2.165, 11.03, 4.974], [3.744, 1.609, 5.261], [13.802, 11.906, 9.668], [14.476, 1.914, 5.0], [7.964, 5.781, 7.638], [12.762, 6.317, 10.843], [11.48, 7.669, 8.474], [7.274, 3.399, 3.748], [14.034, 4.363, 14.598], [11.479, 12.479, 4.476], [12.646, 4.371, 2.286]]}}, "structure_relaxed_by_dft": {"cubic_cell_side_angstrom": 14.986, "positions_angstrom": {"Sb": [[5.828, 4.207, 10.263], [3.051, 8.423, 10.739], [0.361, 4.201, 3.686], [13.835, 13.741, 12.174], [13.143, 9.767, 12.213], [12.628, 4.426, 8.231], [7.863, 9.648, 2.897], [13.314, 7.359, 4.451], [2.463, 7.905, 6.85], [7.37, 4.391, 13.943], [3.383, 11.873, 7.568], [9.077, 0.481, 9.413], [1.11, 8.334, 14.176], [4.311, 0.328, 8.226], [9.185, 8.18, 9.445], [3.133, 4.933, 13.608], [4.93, 1.043, 12.847], [5.362, 4.381, 6.119], [12.101, 10.7, 6.714], [11.993, 10.361, 1.389], [13.754, 1.119, 2.059], [1.039, 14.012, 4.499], [11.029, 14.098, 0.357], [11.344, 12.349, 9.502], [3.616, 12.678, 14.982], [5.383, 1.675, 3.241], [8.858, 8.494, 13.569], [8.195, 12.634, 12.929], [1.456, 4.71, 9.034], [4.863, 12.311, 3.847], [11.523, 2.353, 12.114], [8.889, 1.238, 5.58]], "Se": [[1.896, 13.999, 8.037], [10.076, 14.416, 7.252], [14.085, 9.642, 5.342], [8.944, 6.647, 11.677], [5.445, 13.378, 6.902], [4.534, 7.25, 3.422], [12.946, 0.589, 14.352], [3.251, 7.129, 0.102], [1.534, 9.398, 8.756], [11.368, 14.232, 11.364], [3.616, 6.141, 8.48], [2.186, 10.135, 12.569], [13.509, 11.752, 13.88], [3.596, 14.009, 2.252], [9.072, 0.162, 14.008]], "Te": [[9.066, 2.96, 0.739], [10.974, 0.657, 2.754], [5.251, 6.199, 12.232], [0.599, 6.358, 11.319], [9.913, 5.586, 1.619], [4.989, 3.357, 0.157], [3.473, 2.743, 10.786], [5.224, 10.298, 1.881], [5.797, 9.542, 10.195], [11.823, 4.916, 13.429], [10.336, 3.506, 9.786], [14.713, 13.4, 2.117], [1.572, 2.891, 1.516], [13.991, 1.879, 8.584], [6.319, 7.254, 5.311], [12.178, 8.257, 14.495], [0.148, 5.874, 6.821], [10.424, 10.423, 11.483], [1.92, 14.269, 11.176], [7.345, 14.662, 3.679], [5.263, 9.24, 7.028], [14.253, 2.302, 11.298], [6.387, 10.019, 12.935], [0.654, 7.377, 2.805], [7.458, 2.355, 11.767], [7.525, 6.937, 0.773], [11.548, 3.637, 5.664], [6.226, 13.884, 14.696], [8.32, 11.574, 4.976], [13.772, 13.594, 6.203], [3.583, 4.871, 3.977], [4.67, 13.701, 10.857], [7.699, 12.913, 10.078], [10.968, 8.329, 3.073], [0.9, 9.901, 1.575], [9.207, 11.16, 0.902], [9.514, 9.498, 6.447], [2.195, 0.025, 13.938], [7.101, 1.777, 7.774], [9.762, 5.822, 5.58], [2.35, 11.251, 4.92], [3.689, 1.863, 5.578], [14.061, 11.891, 9.872], [14.447, 1.768, 4.965], [8.184, 5.844, 7.844], [12.756, 6.372, 11.072], [11.806, 7.748, 8.433], [7.284, 3.663, 4.088], [14.361, 4.272, 14.707], [11.596, 12.652, 4.704], [12.85, 4.294, 2.095]]}}, "run_times": ["melt and quench on a learned NEP in LAMMPS, and an anneal on PET-MAD-S 1.6, 6 runs (98 to 102 atoms): 712 to 937 s each on 4 vCPUs (Intel Xeon).", "r²SCAN+rVV10 relaxation in VASP, 6 runs (98 to 102 atoms): 1,404 to 3,215 s each on 16 vCPUs (AMD EPYC, Intel Xeon).", "r²SCAN response to a field in VASP, 2 runs (98 to 102 atoms): 4,661 to 6,772 s each on 16 vCPUs (AMD EPYC, Intel Xeon).", "r²SCAN+rVV10 force constants in VASP, 2 runs (98 to 102 atoms): 1,025 to 1,350 s each on 16 vCPUs (AMD EPYC).", "r²SCAN+rVV10 elastic constants in VASP, 6 runs (98 to 102 atoms): 963 to 2,635 s each on 16 vCPUs (AMD EPYC, Intel Xeon).", "HSE06 levels in VASP, 4 runs (98 to 102 atoms): 126 to 289 s each on 16 vCPUs (AMD EPYC, Intel Xeon).", "r²SCAN optical spectrum in VASP, 4 runs (98 to 102 atoms): 425 to 812 s each on 16 vCPUs (AMD EPYC, Intel Xeon).", "r²SCAN response to a field in VASP, with no result, 2 runs: 86 to 15,979 s each on 16 vCPUs (AMD EPYC, Intel Xeon)."]}